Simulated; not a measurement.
{"formula": "MnInO3", "space_group": "P-1", "property": "effective masses", "method": {"name": "r²SCAN+U without spin–orbit coupling or phonons, as the bare bands' conductivity masses, averaged over each edge's carriers at 300 K", "program": "The DFT code and BoltzTraP2 26.3.1"}, "notes": ["A carrier's mass is the harmonic mean over directions.", "The distance to the next band is the least at one k-point, among the states within 0.1 eV of the edge.", "Spin–orbit coupling on its heavy atoms can change the masses markedly.", "The moments are held in their order, which a real crystal may have lost at 300 K. Another order, even of nearly the same energy, can halve or double a heavy mass.", "These masses can depend strongly on the U, and with the same U two codes differed by a quarter in one of our tests. Real carriers in such a crystal may hop as small polarons, which are left out.", "Coordinates of k are in the reciprocal axes of the conventional cell.", "The remaining notes are on the crystal's structure and ground state.", "Another structure of this formula, one from the Materials Project in space group P6_3cm, lies 55 meV per atom below the crystal.", "In our tests on oxides, the gap in r²SCAN with a U missed measured ones by 0.5 eV on average, and was about as often too wide as too narrow.", "r²SCAN+U can choose the wrong magnetic order, or give one to a crystal that really has none."], "caution": "Some of these results are doubtful; see the notes after them.", "structure": {"cell": {"a": 5.153, "b": 5.301, "c": 5.519, "alpha": 62.06, "beta": 89.14, "gamma": 63.72}, "sites": [["Mn", "2i", 0.1483, 0.2001, 0.4549], ["In", "2i", 0.3575, 0.7776, 0.0812], ["O", "2i", 0.0439, 0.012, 0.2672], ["O", "2i", 0.2443, 0.292, 0.7319], ["O", "2i", 0.4147, 0.3089, 0.2419]], "relaxed_in": "r²SCAN+U (U = 1.7 eV on Mn)", "starting_structure": "a calculated one from the Alexandria database"}, "values": {"electron_mass_mₑ": 4.4, "electron_masses_by_direction_mₑ": {"at 8° from c": 2.1, "at 16° from a": 6.8, "at 18° from the normal to the ac plane": 14}, "electron_density_of_states_mass_mₑ": 7.3, "effective_density_of_conduction_states_at_300_K_per_cm3": 5e+20, "conduction_bottom_at": "zone-boundary point k = (0.5, 0.5, 0.5)", "distance_to_the_next_conduction_band_of_its_spin_eV": 1.64, "hole_mass_mₑ": 3.0, "hole_masses_by_direction_mₑ": {"at 21° from the normal to the ac plane": 1.6, "at 17° from [11−1]": 4.4, "at 10° from [101]": 7.0}, "hole_density_of_states_mass_mₑ": 3.3, "effective_density_of_valence_states_at_300_K_per_cm3": 1.5e+20, "valence_top_at": "Γ", "distance_to_the_next_valence_band_of_its_spin_eV": 0.95}, "ground_state": {"method": "r²SCAN+U", "program": "dft", "energy_above_hull_meV_per_atom": 55, "magnetic_order": "antiferromagnetic"}, "notes_on_the_results": {"notes": ["The gap of these bands, 1.71 eV, is well under HSE06's, 3.11, but HSE06 can overstate the gaps of such compounds, so either may be the nearer."], "on_the_method": {"known_error": "We have no test on magnets or on bands as narrow as its electrons', whose masses depend strongly on the functional and the U, and whose real carriers often hop as small polarons."}}, "run_times": {"this_property": ["r²SCAN+U single point with band energies, 6 runs (10 atoms, 7×7×7 k-mesh, spin-polarised): from 13 s (bands at 152 k-points) to 36 s (bands at 299 k-points) on 16 vCPUs, summing to 2.5 min.", "BoltzTraP2, band interpolation and Boltzmann transport (10 atoms, 4 bands, 637 irreducible k-points): 14 s on 4 vCPUs (Intel Xeon).", "Together these used 41 vCPU-minutes."]}}